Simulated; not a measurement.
{"film": "amorphous Ga–Zn oxide (Ga:Zn = 5:1)", "defect": "one added H", "method": "Plane-wave PAW DFT in VASP 6.6.1, with the potentials In_d, Ga_d_GW, Zn, O and H, at 450 eV, in a periodic amorphous cell of about 72 metal atoms, made self-consistent at the one k-point (¼, ¼, ¼). Each run begins with a rough one in PBEsol, which in a charged cell gives a BRMIX warning, as it starts from neutral atoms. Every run is a single point at a structure that r²SCAN relaxed in our DFT code, in a cell that a learned potential had quenched. A defect's structure is a minimum from a search about one site. It needn't be the lowest there, nor its charge the stable one. The cell has one defect for about 100 O, and a uniform background cancels any charge. Its O are matched to the perfect film's by the least movement, which also names any vacant site, and a distance from the defect is from the nearest of that site and its H. r²SCAN and LAK are meta-GGAs, and HSE06 is a screened hybrid. A shift is a core electron's binding energy, as XPS sees it, less its element's mean in the perfect cell. An initial-state shift has no hole, and is that of the depth of r²SCAN's 1s level, for the metals too. A shift with the hole comes from the cost in total energy of taking an electron from one atom's O 1s, In 3d, Ga 2p or Zn 2p shell and out of the cell, while the valence electrons relax, without spin, and the atoms and the other core electrons are held. That cost less the 1s level's depth is set against its mean over eight O, or two atoms of that metal, drawn at random from the perfect cell, and the difference is added to the initial-state shift. A defect's cell is aligned with the perfect one on the levels of the half of the atoms that lie furthest from the defect. The atoms described are any hydroxyl's O, the nearest metal to any H on metal and, where electrons are trapped, the nearby metal or pair of metals whose spheres gain most s electrons in r²SCAN. Beside an H, those must also match the metals that hold the electrons in our DFT code. If that leaves no O or no metal, the most changed one is added, which is that within 4 Å whose 1s level the defect moves most, up or down. In, Ga and Zn count as bonded to O within 2.65, 2.35 and 2.5 Å, and to H within 2.45, 2.2 and 2.25, and H to O within 1.3.", "film's_making": "The film is modelled by 8 cubic, periodic and stoichiometric cells of 174 atoms, with no surface and no hydrogen of their own. A learned potential cooled each from a melt, at 10 K/ps from 1,900 to 700 K, at no pressure. r²SCAN relaxed the cells to zero pressure, though a cube keeps a shear stress of about 1 GPa, and aged them: it put a vacancy (neutral, and +2) or a proton at each O, or a hydride beside each metal atom, relaxed, undid that and relaxed again, and kept any form that was over 0.04 eV lower with no O–O or metal–metal bond. A wider search can still find lower ones. A sputtered or ALD film isn't made so, and its structure may differ.", "known_errors": "An initial-state shift can have the wrong sign beside a defect: in our first 450 or so defects, r²SCAN's hole added 0.4 to 1.0 eV at a hydroxyl, and took 0.3 to 1.0 eV from a metal with trapped electrons, 0.2 ± 0.1 from a hydride's metal and 0.1 ± 0.2 from an O beside a vacancy. Beside a charged defect that was alone, with no free carriers, the shifts would be roughly 0.2 eV higher for each positive charge and lower for each negative one, which can be 100% of them, and that isn't added. The few drawn atoms leave the zero of the shifts with a hole unsure by about 0.04 eV, or 8% of a shift of 0.5 eV. In five defects' cells, a cutoff of 600 eV or four k-points moved r²SCAN's shifts by at most 0.01 eV, or 2% of their mean size. Between gases, such shifts were within about 5% of those of PySCF with all electrons, though each metal had only two or three gases. No larger cell was tried, and no second code has repeated a film.", "lab_check": "Against hydroxyls' measured O 1s shifts in eight crystalline hydroxides and oxyhydroxides, r²SCAN's were 14% (0.16 eV) off on average, mostly too small, which passes our bar of 25%. LAK's and HSE06's were 12% off. In amorphous InGaZnO₄, ZnGa₂O₄ and ZnAl₂O₄, seven separations of O 1s from a metal's line, less the same in that metal's own oxide, were 92% (0.23 eV) off in r²SCAN, which misses that bar, though the sources themselves scatter by 0.1 to 0.3 eV. The shifts of metal–metal bonds in GaSe and InSe had the right sign and were 33% too small, but are too few for a test. No shift at a vacancy or a hydride was checked.", "series": "XPS shifts: added H atoms in amorphous Ga–Zn oxide (Ga:Zn = 5:1)", "cell": {"name": "cell 1, site 122", "atoms_with_no_defect": "Ga60 Zn12 O102", "side_Å": 12.77, "film's_density_g/cm³": 5.2}, "charge": "−1", "hydrogen_is": "a hydroxyl", "atoms_within_4_Å_of_the_defect_or_described_below,_by_their_numbers_in_this_cell,_xyz_in_Å": "H 174: 0.00 0.00 0.00; O 84: -0.08 0.46 0.86; O 144: 0.30 -1.98 -0.80; Ga 24: -1.73 -0.32 1.49; O 90: 1.21 0.74 -1.84; Zn 67: 0.15 2.17 -1.00; Ga 26: 1.89 -0.96 -1.33; Ga 14: 1.92 0.47 1.70; Ga 39: 0.48 -2.42 1.00; O 110: -2.80 -0.43 0.02; O 77: 2.97 -0.09 0.16; O 111: 1.80 -1.51 1.84; O 92: -1.08 -2.00 1.95; O 76: -1.72 2.37 -1.25; Ga 30: -3.09 1.09 -1.16; O 118: 0.67 3.43 0.43; O 113: -2.75 -0.23 -2.48; O 98: -2.37 0.95 2.74; Ga 9: -3.18 -1.75 -1.32; Ga 47: 2.14 2.93 1.54; Ga 10: -0.59 -3.55 -1.63", "about_this_form": ["Its H is bonded as at charge +1, and metals nearby trap the two further electrons. Except in Ga-rich films with no In, such forms nearly always lie over their site's form at +1 in HSE06, even with the Fermi level at the conduction edge.", "The film doesn't go back once this defect is undone, so its changes include a lasting rearrangement."], "atoms": [{"line": "O 1s of atom 84", "is": "a hydroxyl's O", "neighbours_(and_how_many_O_each_metal_has)": "Ga at 1.92 Å (4 O), Ga at 2.17 Å (4 O); H at 0.974 Å", "from_the_defect_Å": 0.97, "in_the_perfect_film": "Ga at 1.85 Å (4 O), Ga at 1.86 Å (4 O), Zn at 2.04 Å (4 O)", "moved_from_there_Å": 0.39, "initial-state_shift_in_r²SCAN_eV": 1.16, "of_which_the_change_from_the_perfect_film_eV": 0.92, "shift_with_the_hole_eV": {"r²SCAN": 1.56, "LAK": 1.71, "HSE06": 1.58}}, {"line": "Ga 2p of atom 47", "is": "a metal with a share of the trapped electrons", "neighbours": "O at 1.89, 1.91 and 1.95 Å; nearest metal Ga at 2.48 Å", "from_the_defect_Å": 3.94, "in_the_perfect_film": "O at 1.82, 1.85, 1.85 and 1.88 Å; nearest metal Ga at 2.92 Å", "moved_from_there_Å": 0.38, "s_electrons_gained_in_r²SCAN": 0.12, "initial-state_shift_in_r²SCAN_eV": -0.01, "of_which_the_change_from_the_perfect_film_eV": -0.04, "shift_with_the_hole_eV": {"r²SCAN": -0.45, "LAK": -0.46, "HSE06": -0.48}}, {"line": "Ga 2p of atom 14", "is": "a metal with a share of the trapped electrons", "neighbours": "O at 1.95, 1.97, 1.99 and 2.17 Å; nearest metal Ga at 2.48 Å", "from_the_defect_Å": 2.61, "in_the_perfect_film": "O at 1.82, 1.84, 1.85 and 1.85 Å; nearest metal Ga at 3.07 Å", "moved_from_there_Å": 0.39, "s_electrons_gained_in_r²SCAN": 0.06, "initial-state_shift_in_r²SCAN_eV": 0.47, "of_which_the_change_from_the_perfect_film_eV": 0.27, "shift_with_the_hole_eV": {"r²SCAN": 0.06, "LAK": 0.08, "HSE06": 0.05}}], "other_atoms_within_4_Å": {"columns": "the atom (and its neighbours), its distance from the defect in Å, its initial-state shift in r²SCAN, and the change in that from the perfect film, in eV", "rows": ["O 144 (Ga3) 2.16 0.64 -0.18", "Ga 24 (4 O) 2.30 0.71 0.30", "O 90 (Ga2Zn) 2.33 -0.36 -0.28", "Zn 67 (4 O) 2.39 -0.18 0.14", "Ga 26 (5 O, was 4 O) 2.51 0.37 0.08", "Ga 39 (4 O) 2.66 0.26 -0.05", "O 110 (Ga3) 2.83 0.17 0.13", "O 77 (Ga3Zn, was Ga2Zn) 2.98 0.12 -0.07", "O 111 (Ga3) 2.98 -0.06 -0.39", "O 92 (Ga2Zn) 2.99 0.39 -0.01", "O 76 (Ga2Zn) 3.19 -0.44 0.07", "Ga 30 (5 O) 3.48 -0.33 0.11", "O 118 (Ga2Zn) 3.52 0.01 -0.17", "O 113 (Ga3) 3.71 -0.39 0.03", "O 98 (Ga3) 3.75 1.16 0.28", "Ga 9 (5 O) 3.86 -0.04 -0.06", "Ga 10 (4 O) 3.95 0.20 0.02"]}, "initial-state_shifts_in_r²SCAN_of_the_cell's_101_O_other_than_a_hydroxyl's": {"mean_change_from_the_perfect_film_of_the_10_within_4_Å_eV": -0.06, "greatest_eV": {"here": 1.16, "at_the_same_sites_in_the_perfect_film": 0.94}, "number_over_+0.8_eV": {"here": 3, "at_the_same_sites_in_the_perfect_film": 3}}, "rough_addition_to_the_shifts_beside_the_defect_if_it_were_alone,_with_no_background_or_free_carriers,_as_a_point_charge_in_the_film's_calculated_static_permittivity_eV": -0.24, "mean_seconds_for_one_hole_on_16_vCPUs,_with_the_last_two_starting_from_r²SCAN's_orbitals": {"the start in PBEsol": 330, "r²SCAN": 434, "LAK": 433, "HSE06": 3335}, "run_times": ["r²SCAN ground state, with core levels and field gradients, in VASP, 2 runs (174 to 175 atoms): 514 to 551 s each on 16 vCPUs (Intel Xeon).", "single points with a core hole in r²SCAN, then LAK, then HSE06, in VASP, 3 runs (175 atoms): 3,898 to 5,171 s each on 16 vCPUs (AMD EPYC, Intel Xeon).", "LAK ground state, with core levels and field gradients, in VASP (175 atoms): 907 s on 16 vCPUs (AMD EPYC).", "HSE06 ground state, with core levels and field gradients, in VASP (175 atoms): 3,562 s on 16 vCPUs (Intel Xeon)."]}